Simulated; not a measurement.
{"formula": "NaUTiO5", "space_group": "C2/c", "property": "Bader charges", "method": {"name": "r²SCAN+U (U = 1 eV on uranium and 1.4 eV on Ti), with Bader's analysis of the density", "program": "our DFT code", "known_error": "In our tests on over 100 crystals, our DFT code's and VASP's mean charges of an element differed by 0.01 e in the median, and by about 0.3 e at most, in perchlorates, where our DFT code's match a calculation with all the electrons."}, "notes": ["A Bader charge is not an oxidation state: in a salt it's usually smaller, and in an alloy it also counts how the atoms share the space.", "Our own script averages the atoms' charges, and gives any maximum of the density on a bond between two like atoms of a non-metal or metalloid to those atoms.", "The values leave out spin–orbit coupling.", "The remaining notes are on the crystal's structure and ground state.", "The ground state's moments on uranium are the spins alone, without the orbital moments that spin–orbit coupling brings. The real moments on uranium, and their order, may be quite different, or they may vanish.", "In our tests on UO₂, CeO₂ and CeF₃, the gap in r²SCAN+U was about 1 to 3 eV too narrow (against the measured gaps in Chen and Kaltsoyannis, J. Phys. Chem. C 126, 11426, 2022; Lukens et al., Chemical Science, 2023; and Itoh et al., Journal of Luminescence, 2009).", "With spin–orbit coupling a gap in r²SCAN+U is usually too narrow, so it needn't be nearer the real one than the gap without.", "r²SCAN+U can choose the wrong magnetic order, or give one to a crystal that really has none."], "structure": {"cell": {"a": 7.843, "b": 9.209, "c": 7.997, "beta": 116.92}, "sites": [["Na", "4e", 0, 0.3214, 0.25], ["U", "4a", 0, 0, 0], ["Ti", "4e", 0, 0.6602, 0.25], ["O", "4e", 0, 0.0716, 0.25], ["O", "8f", 0.0466, 0.2262, 0.5877], ["O", "8f", 0.1943, 0.4659, 0.8758]], "relaxed_in": "r²SCAN+U (U = 1 eV on uranium and 1.4 eV on Ti)", "starting_structure": "a calculated one from the Alexandria database"}, "values": {"mean_charges_e": {"Na": 0.9, "U": 2.91, "Ti": 2.29, "O": -1.22}, "mean_basin_volumes_Å3": {"Na": 9.8, "U": 15.6, "Ti": 8.6, "O": 18.9}}, "ground_state": {"method": "r²SCAN+U", "program": "our DFT code", "energy_above_hull_meV_per_atom": 37, "magnetic_order": "antiferromagnetic"}, "run_times": {"this_property": ["Our DFT code, r²SCAN+U single point with Bader charges (16 atoms, 144 k-points, spin-polarised): 67 s on 16 vCPUs (Intel Xeon)."]}}